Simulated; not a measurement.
{"formula": "Cu2Nb8O21", "space_group": "C2/m", "property": "elastic stiffness", "method": {"name": "r²SCAN, from the stresses under strains of about 1% with the atoms relaxed, at 0 K", "program": "dft", "known_error": "In our tests of r²SCAN on semiconductors and insulators without moments, the bulk modulus was typically 6% from the measured one (167 crystals), and the shear modulus 4%, mostly too high (57)."}, "notes": ["The constants are the independent ones, in Voigt's notation, with x along a and y in the plane of a and b.", "The first three moduli are a polycrystal's, as Hill's means of Reuss's and Voigt's bounds, and they give the sound speeds and the Debye temperature. The hydrostatic bulk modulus is a single crystal's, in the limit of zero pressure. The minimum conductivity is Cahill's estimate of what vibrations alone would carry in the same solid fully disordered, at high temperature, and isn't the crystal's.", "An elastically stable crystal can still have unstable vibrations.", "The remaining notes are on the crystal's structure and ground state.", "r²SCAN binds monovalent Cu in oxides too weakly against divalent Cu and the metal, by about 0.1 eV for each Cu atom in our test against measurement. So it makes Cu₂O unstable against CuO and Cu, though the real one is stable.", "r²SCAN puts Cu's and Ag's filled d levels too high, so such a compound's gap is typically 0.8 to 1.5 eV too narrow, and can close."], "structure": {"cell": {"a": 10.574, "b": 6.433, "c": 10.192, "beta": 100.25}, "sites": [["Cu", "4g", 0, 0.2497, 0], ["Nb", "4i", 0.0015, 0, 0.6857], ["Nb", "4i", 0.2445, 0, 0.9353], ["Nb", "4i", 0.3008, 0, 0.2725], ["Nb", "4i", 0.3797, 0, 0.666], ["O", "2c", 0, 0, 0.5], ["O", "4i", 0.0508, 0, 0.8899], ["O", "4i", 0.2028, 0, 0.7248], ["O", "4i", 0.3368, 0, 0.4898], ["O", "4i", 0.4119, 0, 0.8909], ["O", "8j", 0.0461, 0.3144, 0.688], ["O", "8j", 0.1579, 0.1838, 0.3129], ["O", "8j", 0.2297, 0.3197, 0.8927]], "relaxed_in": "r²SCAN", "starting_structure": "a measured one from the Crystallography Open Database"}, "values": {"bulk_modulus_GPa": 225, "shear_modulus_GPa": 86.9, "young_modulus_GPa": 231, "poisson_ratio": 0.33, "elastically_stable": true, "elastic_constants_GPa": {"C11": 323, "C12": 158, "C13": 186, "C22": 463, "C23": 100, "C33": 357, "C44": 65.6, "C55": 75.0, "C66": 83.8, "C15": -1.3, "C25": -2.9, "C35": -6.4, "C46": -1.6}, "density_g_per_cm3": 5.87, "hydrostatic_bulk_modulus_GPa": 224, "bulk_modulus_bounds_GPa": [224, 226], "shear_modulus_bounds_GPa": [82.4, 91.5], "universal_anisotropy_index": 0.56, "bulk_over_shear_modulus": 2.59, "young_moduli_along_x_y_z_GPa": [201, 385, 250], "linear_compressibilities_along_x_y_z_per_TPa": [1.51, 1.28, 1.66], "longitudinal_sound_speed_km_per_s": 7.62, "transverse_sound_speed_km_per_s": 3.85, "mean_sound_speed_km_per_s": 4.31, "debye_temperature_K": 577, "minimum_lattice_thermal_conductivity_W_per_m_K": 1.7}, "ground_state": {"method": "r²SCAN", "program": "dft", "energy_above_hull_meV_per_atom": 12, "magnetic_order": "none"}, "run_times": {"this_property": ["r²SCAN relaxation in a fixed cell for the elastic constants, 9 runs (31 atoms, 64 k-points): from 27 s (2 steps) to 4.8 min (10 steps) on 16 vCPUs, summing to 21 min."]}}